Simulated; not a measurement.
{"film": "amorphous SiBCN with 8% H", "gas": "He", "method": "Plane-wave PAW DFT in VASP 6.6.1, at Γ, in fixed periodic cells with one neutral molecule or atom of the gas. The learned potential PET-MAD-S 1.6, with D3, proposed the sites and paths, and chose the optimiser's steps. Any structure here was then relaxed on r²SCAN+rVV10's own forces, with a cutoff of 400 eV and VASP's standard PAW datasets for most non-metals. Those settings also gave the vibrations, and leave multiple bonds such as N₂'s about 1% too long. Energies are single points at those structures, with more accurate datasets and a cutoff of 600 eV, in r²SCAN+rVV10, rev-vdW-DF2, PBE0-D3(BJ) and r²SCAN. The last lacks long-range dispersion, and any of them may prefer another site or path than the first's. Spin is assumed to be absent. Energies have no zero-point or thermal term, unless they say so.", "cells": "The film is modelled by 5 periodic cells, with no surface, which were chosen from 12 for a low energy and a wide gap. Each was built from chosen groups, with no dangling bond, by Wooten, Winer and Weaire's bond switching on our own rough springs, at a chosen 2.3 g/cm³, so its chemistry is assumed, and a deposited film has more defects. The learned potential PET-MAD-S 1.6 then relaxed each, with or without a brief anneal, and kept whichever of 20 or more local disturbances lowered it, and r²SCAN+rVV10 relaxed it to zero stress. Relaxing them broke a few bonds in four of the five, so their gaps may be those of defects. This case tried 5 of them, with their atoms relaxed again in VASP.", "check_against_measurements": "This case has no verdict of its own. r²SCAN+rVV10's medians, with zero-point energy, were compared with measurements by marks that were set beforehand. For He, Ne, H₂, O₂, Ar and N₂ in plain, melt-quenched amorphous SiO₂ they're 0.07 eV from silica glass's heats of solution on average, and five bind too strongly. That passes the mark of 0.1 eV, but is 64% of their mean size, so it shows little more than that they're small. SiO₂ of ordinary density that was built by bond switching does the same.", "known_errors": "These are in r²SCAN+rVV10, with percentages of the values' mean size. A case's cells scatter by 0.12 eV (33%) on average, as a standard deviation, so a median of five is itself rough. In cells of 22 films, nearly all of light elements, eight k-points, relaxing at the final settings, or single points in a second code (our DFT code) each moved the value by at most 0.006 eV (under 2%) on average, as did eight copies of the cell with one molecule, in the learned potential. A harder search from another seed found a site more than 0.05 eV lower in 1 of 30 cells, by 0.38 eV (57% of that one).", "film_alone": {"atoms_in_a_cell": {"Si": 28, "B": 24, "N": 54, "C": 8, "H": 10}, "density_g_per_cm3": 2.39, "median_gap_at_Γ_eV": {"r²SCAN+rVV10": 2.67, "rev-vdW-DF2": 2.27, "PBE0-D3(BJ)": 4.09, "r²SCAN": 2.69}}, "definitions": "A cell's energy of solution is that of moving one molecule or atom from the vacuum to the lowest site found in that cell, and is negative where it binds. The gas has to stay whole, with no new covalent bond, though it may bind to a metal's ion, and H₂O, NH₃, HF and H₂ to any cation. The potential relaxed it from dozens of starts in each cell, and r²SCAN+rVV10 from the lowest few of those. A real film also has rare sites that cells so small lack, which could hold the first of a gas more tightly. The gas's vibrations are harmonic, with the film held. One whose force constant is negative or under 0.05 eV/Å² is listed as soft, and is raised to that wherever it's used. The film's strain energy is that of its atoms as they stand, with the gas taken away, minus the relaxed film's. Two of the film's atoms count as bonded up to 0.33 Å beyond their covalent radii's sum, but not a metal to a metal, Si or Ge, nor two cations that only share an edge. A bond is listed as broken or made only if their distance also changes by more than 0.5 Å.", "cells_with_a_value": 5, "median_energy_of_solution_eV": {"r²SCAN+rVV10": -0.05, "rev-vdW-DF2": -0.06, "PBE0-D3(BJ)": -0.05, "r²SCAN": 0.0}, "methods_with_dispersion_agree": {"on_the_sign": true, "spread_eV": 0.01}, "r²SCAN+rVV10's_median_with_the_gas's_zero-point_energy_eV": -0.03, "by_cell": {"cell 1": {"energy_above_the_free_gas_eV": {"r²SCAN+rVV10": -0.05, "rev-vdW-DF2": -0.06, "PBE0-D3(BJ)": -0.05, "r²SCAN": 0.0}, "r²SCAN+rVV10": {"zero-point_energy_above_the_free_gas's_eV": 0.02, "gas's_wavenumbers_per_cm": ["soft", 80, 120], "nearest_contacts_Å": "He···H 3.01, He···B 3.15, He···N 3.19, He···H 3.21, He···N 3.21, He···N 3.22", "gas's_Bader_charge": -0.01, "from_its_centre_to_the_untouched_film's_nearest_atom_Å": 3.0, "film's_largest_move_Å": "N 0.01", "film's_strain_energy_eV": 0.0, "film's_bonds_changed": "none", "film's_atoms_within_4_Å_of_that_centre": "H -0.11 -0.99 2.84; B -1.82 -0.85 -2.43; N 0.85 -0.67 3.00; H 0.36 -2.68 1.74; N -2.44 0.42 -2.05; N 2.07 -1.77 -1.72; N -3.20 -0.92 0.21; B 1.89 -1.47 2.36; N 1.38 -2.66 1.59; N 1.88 2.80 0.52; B 1.49 2.55 1.78; B 1.96 1.39 -2.50; N -2.17 -2.14 -1.73; B -2.72 -2.17 -0.41; Si -3.49 0.49 -0.75; N 3.04 1.20 -1.56; N -0.81 -0.90 -3.43; B 3.13 -2.00 -0.69; B 2.45 -0.91 -2.89; N -3.40 1.92 0.26; N 1.37 2.73 -2.53"}}, "cell 2": {"energy_above_the_free_gas_eV": {"r²SCAN+rVV10": -0.05, "rev-vdW-DF2": -0.06, "PBE0-D3(BJ)": -0.05, "r²SCAN": 0.0}, "r²SCAN+rVV10": {"zero-point_energy_above_the_free_gas's_eV": 0.01, "gas's_wavenumbers_per_cm": ["soft", "soft", 110], "nearest_contacts_Å": "He···H 3.03, He···N 3.24, He···N 3.38, He···N 3.42, He···Si 3.47, He···Si 3.50", "gas's_Bader_charge": -0.01, "from_its_centre_to_the_untouched_film's_nearest_atom_Å": 3.03, "film's_largest_move_Å": "H 0.01", "film's_strain_energy_eV": 0.0, "film's_bonds_changed": "none", "film's_atoms_within_4_Å_of_that_centre": "H 0.03 -2.89 -0.93; N -0.37 0.01 -3.22; N 0.95 -0.30 3.23; N -1.55 0.62 2.98; Si -0.62 -0.83 3.32; Si 0.42 -3.13 1.49; N 2.35 0.26 -2.62; N -1.69 2.94 -1.01; N -0.03 -3.55 -0.16; N 1.49 2.94 -1.36; N -0.83 -2.39 2.54; B -0.65 1.37 -3.36; N -3.01 -0.76 -2.07; N 2.06 -2.44 1.93; Si 2.42 -0.98 2.81; N -1.05 3.25 1.77; Si 1.92 2.00 -2.73; H 3.75 0.07 1.15; Si -0.20 3.63 -1.53; Si -1.91 -0.76 -3.42"}}, "cell 3": {"energy_above_the_free_gas_eV": {"r²SCAN+rVV10": -0.04, "rev-vdW-DF2": -0.07, "PBE0-D3(BJ)": -0.05, "r²SCAN": 0.0}, "r²SCAN+rVV10": {"zero-point_energy_above_the_free_gas's_eV": 0.01, "gas's_wavenumbers_per_cm": ["soft", "soft", "soft"], "nearest_contacts_Å": "He···H 3.08, He···H 3.38, He···N 3.47, He···H 3.52, He···N 3.53, He···H 3.56", "gas's_Bader_charge": -0.01, "from_its_centre_to_the_untouched_film's_nearest_atom_Å": 3.08, "film's_largest_move_Å": "H 0.01", "film's_strain_energy_eV": 0.0, "film's_bonds_changed": "none", "film's_atoms_within_4_Å_of_that_centre": "H 0.27 0.89 2.94; H -2.60 -2.15 -0.22; N 3.22 0.18 1.29; H -0.49 3.47 -0.37; N 2.65 -2.32 0.27; H 1.89 -2.99 0.37; H -0.61 2.22 -2.74; B -2.20 -2.14 1.88; H 0.93 -3.31 -1.13; N 1.14 1.39 3.14; N -2.31 -2.74 0.56; B 3.15 -1.72 -0.97; N -2.83 -0.93 2.25; N -2.80 2.48 0.76; Si 2.57 0.53 2.83; N 2.17 -1.24 3.01; Si 3.28 -1.52 1.69"}}, "cell 4": {"energy_above_the_free_gas_eV": {"r²SCAN+rVV10": -0.05, "rev-vdW-DF2": -0.05, "PBE0-D3(BJ)": -0.05, "r²SCAN": 0.01}, "r²SCAN+rVV10": {"zero-point_energy_above_the_free_gas's_eV": 0.02, "gas's_wavenumbers_per_cm": [70, 90, 160], "nearest_contacts_Å": "He···H 2.60, He···H 2.68, He···H 2.94, He···N 3.05, He···N 3.08, He···N 3.10", "gas's_Bader_charge": -0.02, "from_its_centre_to_the_untouched_film's_nearest_atom_Å": 2.6, "film's_largest_move_Å": "N 0.01", "film's_strain_energy_eV": 0.0, "film's_bonds_changed": "none", "film's_atoms_within_4_Å_of_that_centre": "H -1.69 -1.88 -0.61; H 0.86 1.68 1.90; H 1.34 -0.03 2.61; N -0.17 2.63 -1.52; N 0.64 0.66 -2.94; N -0.91 -1.93 2.25; Si 0.78 -2.13 2.28; B -1.75 2.49 1.07; N 1.91 -0.91 2.46; B 0.78 2.01 -2.42; N 0.66 1.47 2.88; N 0.98 -3.05 0.89; N -1.58 -2.89 -0.69; N -2.17 1.62 2.09; B -0.76 0.34 -3.38; N -1.99 0.88 -2.72; H 3.32 -0.40 -1.08; Si 0.07 -3.50 -0.51; N -0.58 3.34 1.20; B -1.95 -1.21 2.81; Si -1.00 1.33 3.25; H -0.89 -2.40 -2.62; Si 0.37 3.65 -0.24; N -2.59 2.64 -0.06; N 2.06 3.29 -0.35; N 1.25 -3.23 -1.81; Si -1.59 2.59 -2.51"}}, "cell 5": {"energy_above_the_free_gas_eV": {"r²SCAN+rVV10": -0.04, "rev-vdW-DF2": -0.05, "PBE0-D3(BJ)": -0.05, "r²SCAN": 0.0}, "r²SCAN+rVV10": {"zero-point_energy_above_the_free_gas's_eV": 0.02, "gas's_wavenumbers_per_cm": ["soft", 80, 110], "nearest_contacts_Å": "He···N 3.25, He···N 3.28, He···N 3.28, He···B 3.36, He···N 3.36, He···N 3.41", "gas's_Bader_charge": -0.01, "from_its_centre_to_the_untouched_film's_nearest_atom_Å": 3.25, "film's_largest_move_Å": "H 0.00", "film's_strain_energy_eV": 0.0, "film's_bonds_changed": "none", "film's_atoms_within_4_Å_of_that_centre": "N 2.78 1.62 -0.46; N -2.13 -2.49 0.09; N 0.19 -1.85 -2.70; B -0.49 -2.79 -1.81; N -2.33 -0.74 2.31; N 0.29 -3.33 -0.68; N 2.42 0.25 2.46; Si 2.92 1.42 1.29; N 2.53 -2.01 -1.45; Si -0.80 -3.41 0.63; H -3.56 0.44 -0.42; Si -3.18 -1.46 0.93; Si -0.99 -1.57 3.13; C -0.06 -2.96 2.27; B 1.59 -2.27 -2.53; N -3.80 -0.54 -0.53; H -2.87 2.50 0.91; N 0.00 -0.34 3.94; B 1.50 -2.90 2.30"}}}, "run_times": ["r²SCAN+rVV10 relaxation and vibrations of the free gas, in VASP (1 atoms): 45 s on 16 vCPUs (AMD EPYC).", "single points in r²SCAN+rVV10, then rev-vdW-DF2, then r²SCAN, then PBE0-D3(BJ), in VASP, 16 runs (1 to 125 atoms): 185 to 2,010 s each on 16 vCPUs (AMD EPYC, Intel Xeon).", "r²SCAN+rVV10 relaxation of the film alone, in VASP, 5 runs (124 atoms): 172 to 258 s each on 16 vCPUs (AMD EPYC, Intel Xeon).", "the search for sites and paths with the learned potential PET-MAD-S 1.6, 5 runs (125 atoms): 611 to 1,253 s each on 16 vCPUs (AMD EPYC, Intel Xeon).", "r²SCAN+rVV10 relaxation of the gas at a site, in VASP, 20 runs (125 atoms): 136 to 523 s each on 16 vCPUs (AMD EPYC, Intel Xeon).", "r²SCAN+rVV10 search for the saddle at a top, in VASP, 11 runs (125 atoms): 281 to 1,787 s each on 16 vCPUs (AMD EPYC, Intel Xeon).", "r²SCAN+rVV10 relaxations from both sides of the highest top, in VASP, 5 runs (125 atoms): 603 to 1,312 s each on 16 vCPUs (AMD EPYC).", "single points in r²SCAN+rVV10, in VASP, 10 runs (124 atoms): 170 to 352 s each on 16 vCPUs (AMD EPYC, Intel Xeon).", "r²SCAN+rVV10 vibrations of the gas in the held film, in VASP, 10 runs (125 atoms): 237 to 387 s each on 16 vCPUs (AMD EPYC, Intel Xeon)."]}